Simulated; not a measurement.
{"formula": "YbPdAl2", "space_group": "Cmcm", "property": "electric field gradients and quadrupole couplings", "method": {"name": "r²SCAN", "program": "our DFT code", "known_error": "In our tests on 74 crystals, 83 quadrupole couplings of various elements lay typically 10% from the measured ones, and within 25% four times in five, though small ones can be far off."}, "notes": ["The gradients are for atoms at rest. Vzz is the tensor's principal value of largest size. A coupling is the size of eQVzz/h, for the isotope's tabulated quadrupole moment Q (Stone, IAEA, INDC(NDS)-0833, 2021).", "Spin–orbit coupling is left out, which can move the gradients at and beside Yb. In our tests it moved some heavy elements' by next to nothing, and Bi's in Bi₂Se₃ by over half.", "The gradient at Pd is what is left of large parts that cancel. In our repeats of gradients over 0.3 × 10²¹ V/m² that passed our other checks, our DFT code's and VASP's sizes differed by over a quarter at 3 of 36 sites of Pd and 12 of 55 of Pt.", "The remaining notes are on the crystal's structure and ground state.", "r²SCAN binds trivalent Yb too weakly, by about 0.6 eV for each Yb atom beyond its usual error, and divalent YbCl₂ by 0.4, in our tests against measurement. It also puts Yb's filled 4f levels too high, which narrows the gap of a compound of divalent Yb or closes it."], "caution": "Some of these results are doubtful; see the notes after them.", "structure": {"cell": {"a": 4.249, "b": 10.005, "c": 7.141}, "sites": [["Yb", "4c", 0, 0.0651, 0.25], ["Pd", "4c", 0, 0.7846, 0.25], ["Al", "8f", 0, 0.3506, 0.0552]], "relaxed_in": "r²SCAN", "starting_structure": "a calculated one from the Materials Project"}, "values": {"sites": {"Yb": {"Vzz_1e21_V_per_m2": null}, "Pd": {"Vzz_1e21_V_per_m2": 6.82, "asymmetry": 0.61, "isotope": "105Pd", "quadrupole_coupling_size_MHz": 109, "highest_NQR_line_MHz": 30.7}, "Al": {"Vzz_1e21_V_per_m2": 1.78, "asymmetry": 0.4, "Vzz_axis": "along b", "isotope": "27Al", "quadrupole_coupling_size_MHz": 6.32, "highest_NQR_line_MHz": 1.84}}}, "ground_state": {"method": "r²SCAN", "program": "our DFT code", "energy_above_hull_meV_per_atom": 8, "magnetic_order": "none"}, "notes_on_the_results": {"notes": ["In 10²¹ V/m², Vzz comes out as +12.3 (asymmetry 0.91) at Yb. That isn't given as a value, since the f shell may be partly filled, and this calculation can't be relied on for which of its orbitals are filled.", "By Löwdin's projections, Al's p orbital along the axis of Vzz holds 0.68 electrons, and the two across it 0.76 each on average. These counts move charge from anions to cations, so they compare only between sites with like neighbours, and to about 0.03 electron. In our tests an imbalance of under 0.2 electron followed the gradient poorly.", "At Pd, a coarser mesh of k-points may change the gradient by up to a quarter, or by 0.04 × 10²¹ V/m² where it is small.", "Where the asymmetry is near 1, Vzz's sign and axis say little.", "The remaining notes are on the crystal's structure and ground state.", "Spin–orbit coupling takes the ground state's density of states at the Fermi level from 0.82 to 1.76 per eV per atom. So large a change may come from a sharp peak, and is then unreliable."]}, "run_times": {"this_property": ["Our DFT code, r²SCAN single point with electric field gradients, 2 runs (8 atoms): 17 s (1,344 k-points) and 25 s (2,700 k-points) on 16 vCPUs (AMD EPYC).", "Our DFT code, r²SCAN single point (8 atoms, 648 k-points): 31 s on 4 vCPUs (AMD EPYC).", "Together these used 13 vCPU-minutes."]}}